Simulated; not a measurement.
{"formula": "NiAuSb2", "space_group": "P-3m1", "property": "orbital make-up of the electronic states", "method": {"name": "r²SCAN, with Löwdin's projections of the states", "program": "our DFT code", "known_error": "In our tests on 61 crystals, our DFT code and VASP agreed within 0.05 eV on a centre and 1 point on a share nine times in ten, but another choice of orbitals often changes a share by 10 to 60% of itself, and typically moves a centre by 0.1 eV, or by 0.3 for an early metal's d and 0.7 for a metal's p."}, "notes": ["Our DFT code projects the states on free atoms' orbitals, made orthogonal by Löwdin's method, and our own script averages over energy, so counts and shares are approximate.", "A shell's centre is the mean energy of the middle 80% of its filled states, over all its element's atoms, and its marks are the means around their 10% and 90% points. Its count includes its share of the bonds, so a formally empty shell has one too.", "Energies are from the Fermi level, and states are counted down to −12 eV, or −17 for Sb 5s and Sb 5p. A shell may have gaps between its marks, so its centre is a mean and needn't be a level. Weight in a distant band can pull a mark far out, and the centre too.", "Densities of states are of both spins, and are converged to about 5%, except beside narrow peaks and in dips. Those at the Fermi level are averaged over about 0.1 eV, so beside a steep edge they take in its tail.", "The rest of the states lies in shells that aren't named, such as most elements' outer s, or in no orbital, as between the atoms. Most metals' empty p shells aren't projected on, so their neighbours' counts and shares take in part of that weight.", "These states are calculated without spin–orbit coupling, which would split Au 5d and Sb 5p."], "structure": {"cell": {"a": 4.171, "c": 5.407}, "sites": [["Ni", "1a", 0, 0, 0], ["Au", "1b", 0, 0, 0.5], ["Sb", "2d", "1/3", "2/3", 0.2036]], "relaxed_in": "r²SCAN", "starting_structure": "a calculated one, made by putting other elements into a structure from the Materials Project or the Crystallography Open Database and relaxing it with the learned potential PET-OMat"}, "values": {"filled_shells": {"Ni 3d": {"electrons_per_atom": 8.9, "centre_eV": -2.1, "lower_mark_eV": -3.7, "upper_mark_eV": -1.0}, "Au 5d": {"electrons_per_atom": 9.7, "centre_eV": -4.99, "lower_mark_eV": -6.1, "upper_mark_eV": -3.1}, "Sb 5s": {"electrons_per_atom": 1.8, "centre_eV": -9.56, "lower_mark_eV": -11.8, "upper_mark_eV": -3.0}, "Sb 5p": {"electrons_per_atom": 3.4, "centre_eV": -3.83, "lower_mark_eV": -7.1, "upper_mark_eV": -0.8}}, "states_at_the_fermi_level_per_eV_per_atom": 0.4, "mean_states_per_eV_per_atom_in_ranges_from_the_fermi_level": {"−1.5 to 0 eV": 0.63, "−0.3 to 0 eV": 0.46, "0 to 0.3 eV": 0.34, "0 to 1.5 eV": 0.39}, "shares_at_the_fermi_level_percent": {"Sb 5p": 47, "Ni 3d": 26, "Sb 5s": 9, "Au 5d": 8, "the rest": 11}, "states_at_the_fermi_level_per_eV_per_atom_of_its_element": {"Ni 3d": 0.42, "Au 5d": 0.12, "Sb 5s": 0.071, "Sb 5p": 0.38}}, "ground_state": {"method": "r²SCAN", "program": "our DFT code", "energy_above_hull_meV_per_atom": 12, "magnetic_order": "none"}, "notes_on_the_results": {"notes": ["Within 1.5 eV of the Fermi level the density of states, per eV and atom and averaged over about 0.1 eV, is highest (1.12) at the lower end of that range. Within 1.5 eV of the Fermi level it is lowest (0.24) at +0.40 eV."]}, "run_times": {"this_property": ["Our DFT code, r²SCAN single point with density of states (4 atoms, 700 k-points, 3,888-point k-mesh for the density of states): 25 s on 4 vCPUs (AMD EPYC)."]}}